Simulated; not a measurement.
{"material": "amorphous SiO₂/largely crystalline HfO₂ with an oxide layer of 50% Hg and 50% Ta", "family": "dipole layers between amorphous silica and largely crystalline hafnia", "design": {"dopant": "Hg", "codopant": "Ta", "share": 50}, "added_cations_1e14_per_cm2": {"Hg": 3.63, "Ta": 3.63}, "method": "Learned potentials made this structure. NEP89 quenched the two films, and PET-MAD relaxed them, and then, with every mass set to 25 u, melted the middle of the stack at 5000 K, held it at 3200 K for 4.5 ps, cooled it to 1400 K in 9 ps and then to 100 K, and relaxed it. r²SCAN at 500 eV (PAW, Γ point, dipole correction) then relaxed it for up to 12 steps, towards 0.12 eV/Å. Atoms tagged 0 stayed where the potentials put them, and those tagged 2 moved as one body. The undoped stacks' and crystalline oxides' values were calculated beforehand in the DFT code, with the same PAW files. A threshold shift is the vacuum step of a blank, which is the same stack with a layer of HfO₂, less this stack's.", "check_against_measurements": "This method missed its check: for six elements, differences between mean shifts were 0.32 V off, where 0.25 was allowed and predicting no change gives 0.44. That supports a large change's direction, and not its size. The other quantities are unchecked. No measured shift was compared for Hg.", "limits": "There is no silicon channel, gate metal or fixed charge, and the layer was put at the interface by hand. The potentials have no explicit long-range electrostatics. PET-MAD's energies favour large dipoles more than r²SCAN's do, so it probably exaggerates differences between layers. The slab's free faces can set its gap. The melt's height is fixed by an assumed volume for each oxide, which the added thickness mostly repeats.", "note": "This is one small glass. Its step scatters from glass to glass by 0.6 to 1.2 V, depending on the layer, so only the mean of many is a prediction. A state's shares are as the DFT code divides it among the atoms, and another division would give other shares.", "zero_of_the_shifts": "The blank only adds HfO₂ to HfO₂, which should shift nothing, yet its vacuum step lies 0.26 ± 0.05 V from that of the stack with no layer, for an unknown cause. So the zero of these shifts is unsure by about that much, and those from the blank were mostly more negative than the measured ones.", "r2SCAN": {"vacuum_step_hafnia_less_silica_eV": 0.174, "slab_gap_eV": 0.972, "highest_filled_state_shares": {"Si": 0.0, "O": 0.95, "Hf": 0.05, "Hg": 0.0, "Ta": 0.0}, "lowest_empty_state_shares": {"Si": 0.03, "O": 0.44, "Hf": 0.0, "Hg": 0.51, "Ta": 0.02}, "threshold_shift_V": -1.57, "largest_force_left_eV_per_angstrom": 0.619, "dopants": {"Hg": {"effective_coordination_number": 1.98, "oxygen_bond_angstrom": 2.048, "share_of_its_oxygens_on_Si": 0.2, "share_of_its_oxygens_on_Hf": 0.2}, "Ta": {"effective_coordination_number": 4.65, "oxygen_bond_angstrom": 1.912, "share_of_its_oxygens_on_Si": 0.18, "share_of_its_oxygens_on_Hf": 0.59}}, "Si_O_Si_bridges": 46, "oxygens_on_one_Si": 4, "O_O_bonds": 0}, "structure_from_the_learned_potentials": {"cell_angstrom": [10.5, 10.5, 29.0], "elements": "Si O O Si O O O O O O O O O O Si O O O O Si O Si O Si O O O Si O O Si O Si Si O O O O O Si O O Si Si Si Si Si O O O O O O Si Si O O O Si Si Si Si O O O O O O Si Si O O O O Hf O O Hf Hf O O Hf O O O O O Hf Hf O O Hf Hf O O Hf O O O O O Hf O O O Hf Hf Hf O O Hf O O O Hf O O O O O O O O Hf O Hf Hf Hf Hf O O O O O O O O Hf Hf Hf Hf O O O O O Hg Ta O O O Ta O O O O O O O O Hg Hg O Ta Hg Ta", "tags": "1001111100110100100000001010110110011001000101000001100100111100111110012212212222211111122211212111212122211212122211221122112121112212122211111111111111111111111111", "positions_angstrom": [[5.266, 5.292, 9.754], [6.033, 1.217, 6.178], [3.886, 8.082, 8.494], [2.263, 4.187, 12.977], [1.066, 1.193, 11.625], [0.102, 6.807, 11.598], [10.323, 0.696, 9.5], [6.444, 4.311, 10.243], [4.447, 2.524, 7.904], [1.002, 2.716, 5.141], [2.938, 2.826, 12.455], [7.779, 2.502, 11.475], [8.086, 0.843, 7.864], [1.252, 7.858, 9.446], [3.244, 1.565, 8.434], [6.092, 9.52, 7.71], [0.942, 4.428, 12.05], [9.304, 9.105, 7.913], [6.905, 5.936, 5.906], [1.547, 9.244, 5.745], [5.449, 5.414, 8.157], [9.769, 4.477, 8.374], [0.288, 3.91, 7.273], [2.596, 6.413, 5.868], [6.501, 0.382, 12.044], [10.462, 9.365, 5.466], [8.671, 9.787, 10.359], [6.982, 0.121, 6.88], [3.401, 5.372, 12.744], [3.667, 5.031, 10.127], [2.14, 1.703, 5.756], [8.835, 4.871, 11.392], [3.705, 6.17, 11.356], [4.805, 9.402, 8.681], [7.857, 9.764, 5.812], [8.757, 3.463, 9.175], [2.71, 7.441, 11.412], [8.753, 5.523, 7.683], [1.642, 5.239, 5.27], [2.594, 1.587, 11.484], [5.622, 3.816, 6.005], [9.032, 7.354, 5.849], [8.516, 5.862, 6.119], [7.824, 1.234, 12.463], [4.952, 2.414, 6.354], [10.311, 0.181, 11.126], [9.152, 8.893, 6.277], [4.192, 6.049, 5.848], [2.104, 0.169, 5.204], [2.278, 7.878, 5.163], [9.487, 4.816, 5.258], [2.914, 1.958, 9.936], [0.617, 9.293, 11.516], [5.515, 5.344, 6.521], [2.284, 7.912, 8.245], [5.222, 9.524, 10.243], [2.138, 6.531, 7.423], [2.01, 1.713, 7.392], [9.031, 10.379, 8.887], [1.178, 7.891, 11.048], [10.397, 5.262, 11.156], [7.939, 3.779, 10.552], [3.814, 0.082, 8.272], [1.738, 9.137, 7.348], [0.184, 5.112, 9.565], [0.761, 2.913, 16.586], [5.26, 6.553, 10.887], [3.693, 0.436, 11.921], [5.119, 10.106, 11.754], [0.465, 4.179, 5.683], [3.65, 2.209, 5.406], [4.897, 9.08, 12.992], [7.355, 10.062, 23.793], [2.108, 3.05, 23.81], [7.614, 8.366, 19.702], [2.108, 10.055, 23.798], [4.551, 6.548, 23.859], [2.419, 8.259, 19.72], [5.98, 3.051, 22.318], [9.795, 3.054, 23.856], [7.355, 3.058, 23.786], [0.735, 10.056, 22.326], [9.797, 6.558, 23.85], [0.876, 3.332, 20.168], [8.936, 1.333, 18.149], [8.663, 3.008, 19.988], [3.452, 2.916, 19.622], [5.087, 3.231, 18.241], [7.673, 4.805, 19.722], [2.107, 6.558, 23.808], [4.551, 3.045, 23.854], [0.737, 3.057, 22.335], [2.384, 4.782, 19.748], [6.11, 2.932, 16.442], [10.12, 4.805, 22.041], [4.971, 9.833, 17.96], [2.144, 8.303, 21.846], [1.008, 8.284, 18.284], [6.295, 9.965, 20.161], [0.437, 10.395, 16.552], [7.392, 8.305, 21.841], [10.191, 6.636, 18.48], [10.118, 8.307, 22.035], [8.746, 6.589, 19.94], [2.147, 4.808, 21.853], [8.65, 8.306, 23.423], [3.399, 1.298, 23.431], [7.458, 1.252, 19.676], [3.536, 6.488, 20.137], [7.393, 4.813, 21.837], [2.587, 1.084, 19.765], [4.55, 10.048, 23.857], [9.165, 4.784, 18.213], [9.796, 10.056, 23.849], [8.646, 1.306, 23.42], [7.39, 1.306, 21.835], [2.41, 0.779, 14.848], [6.247, 6.576, 20.253], [10.119, 1.309, 22.036], [4.864, 1.299, 22.035], [3.666, 9.94, 19.878], [6.247, 8.162, 18.175], [4.869, 4.802, 22.044], [3.399, 8.298, 23.432], [5.682, 1.277, 18.551], [4.977, 6.567, 18.687], [8.647, 4.805, 23.423], [10.221, 10.024, 18.511], [5.981, 10.051, 22.324], [1.051, 9.982, 20.2], [6.186, 3.184, 20.112], [0.98, 6.477, 20.154], [2.143, 1.31, 21.847], [4.867, 8.299, 22.041], [1.862, 4.172, 14.528], [7.357, 6.557, 23.802], [1.26, 5.021, 17.99], [0.738, 6.556, 22.332], [5.986, 6.552, 22.329], [3.402, 4.799, 23.437], [10.128, 2.995, 18.551], [2.31, 8.658, 14.081], [3.744, 8.097, 18.175], [3.189, 6.023, 15.825], [6.549, 10.465, 16.565], [4.945, 1.025, 14.465], [8.417, 6.61, 15.354], [6.428, 1.407, 15.446], [4.332, 9.277, 15.95], [6.292, 4.96, 18.218], [6.8, 6.654, 14.187], [1.744, 1.217, 16.537], [9.02, 8.349, 18.148], [3.178, 0.558, 17.672], [9.277, 0.566, 12.357], [3.369, 2.946, 16.676], [8.763, 10.098, 19.969], [10.218, 6.582, 16.276], [7.696, 1.638, 14.034], [3.764, 4.936, 18.12], [7.828, 8.004, 12.237], [1.037, 7.792, 15.306], [0.99, 1.341, 18.558], [2.314, 4.435, 16.416], [5.005, 6.381, 15.04], [3.71, 9.886, 14.371]]}, "structure_after_r2SCAN": {"cell_angstrom": [10.5, 10.5, 29.0], "elements": "Si O O Si O O O O O O O O O O Si O O O O Si O Si O Si O O O Si O O Si O Si Si O O O O O Si O O Si Si Si Si Si O O O O O O Si Si O O O Si Si Si Si O O O O O O Si Si O O O O Hf O O Hf Hf O O Hf O O O O O Hf Hf O O Hf Hf O O Hf O O O O O Hf O O O Hf Hf Hf O O Hf O O O Hf O O O O O O O O Hf O Hf Hf Hf Hf O O O O O O O O Hf Hf Hf Hf O O O O O Hg Ta O O O Ta O O O O O O O O Hg Hg O Ta Hg Ta", "tags": "1001111100110100100000001010110110011001000101000001100100111100111110012212212222211111122211212111212122211212122211221122112121112212122211111111111111111111111111", "positions_angstrom": [[5.339, 5.272, 9.742], [6.033, 1.217, 6.178], [3.886, 8.082, 8.494], [2.34, 4.372, 12.902], [1.098, 1.407, 11.664], [0.115, 6.94, 11.574], [10.057, 0.472, 9.689], [6.507, 4.294, 10.27], [4.447, 2.524, 7.904], [1.002, 2.716, 5.141], [3.028, 3.002, 12.407], [7.986, 2.557, 11.563], [8.086, 0.843, 7.864], [1.245, 7.913, 9.445], [3.244, 1.565, 8.434], [6.092, 9.52, 7.71], [1.062, 4.592, 11.92], [9.304, 9.105, 7.913], [6.905, 5.936, 5.906], [1.547, 9.244, 5.745], [5.449, 5.414, 8.157], [9.769, 4.477, 8.374], [0.288, 3.91, 7.273], [2.596, 6.413, 5.868], [6.513, 0.524, 11.935], [10.462, 9.365, 5.466], [8.008, 9.429, 10.114], [6.982, 0.121, 6.88], [3.528, 5.507, 12.689], [3.746, 5.049, 10.123], [2.14, 1.703, 5.756], [8.885, 4.972, 11.368], [3.796, 6.247, 11.278], [4.805, 9.402, 8.681], [7.857, 9.764, 5.812], [8.815, 3.453, 9.211], [2.804, 7.508, 11.31], [8.753, 5.523, 7.683], [1.642, 5.239, 5.27], [2.665, 1.744, 11.494], [5.622, 3.816, 6.005], [9.032, 7.354, 5.849], [8.516, 5.862, 6.119], [7.882, 1.229, 12.457], [4.952, 2.414, 6.354], [10.525, 0.292, 11.253], [9.152, 8.893, 6.277], [4.192, 6.049, 5.848], [2.104, 0.169, 5.204], [2.278, 7.878, 5.163], [9.487, 4.816, 5.258], [2.882, 2.005, 9.917], [0.827, 9.41, 11.538], [5.515, 5.344, 6.521], [2.284, 7.912, 8.245], [5.169, 9.58, 10.238], [2.138, 6.531, 7.423], [2.01, 1.713, 7.392], [8.798, 10.223, 8.962], [1.263, 7.963, 11.044], [10.439, 5.393, 11.101], [8.022, 3.809, 10.59], [3.814, 0.082, 8.272], [1.738, 9.137, 7.348], [0.18, 5.2, 9.515], [0.836, 3.0, 16.41], [5.362, 6.596, 10.807], [3.726, 0.57, 11.9], [5.125, 10.225, 11.715], [0.465, 4.179, 5.683], [3.65, 2.209, 5.406], [4.958, 9.136, 12.88], [7.231, 10.059, 23.537], [1.983, 3.048, 23.554], [7.539, 8.334, 19.448], [1.983, 10.052, 23.542], [4.426, 6.545, 23.603], [2.302, 8.257, 19.482], [5.855, 3.048, 22.063], [9.67, 3.052, 23.6], [7.23, 3.055, 23.53], [0.61, 10.053, 22.071], [9.672, 6.555, 23.594], [0.754, 3.368, 19.872], [8.822, 1.345, 17.828], [8.561, 2.989, 19.715], [3.332, 2.913, 19.388], [5.026, 3.225, 18.05], [7.583, 4.812, 19.478], [1.983, 6.555, 23.553], [4.426, 3.043, 23.598], [0.612, 3.054, 22.08], [2.268, 4.802, 19.525], [6.204, 2.883, 16.336], [9.996, 4.803, 21.785], [4.938, 9.818, 17.94], [2.019, 8.3, 21.591], [0.937, 8.294, 17.97], [6.176, 9.911, 19.836], [0.393, 10.439, 16.265], [7.267, 8.302, 21.586], [10.101, 6.634, 18.211], [9.994, 8.304, 21.779], [8.667, 6.578, 19.68], [2.022, 4.805, 21.598], [8.525, 8.303, 23.168], [3.275, 1.295, 23.176], [7.382, 1.246, 19.421], [3.428, 6.492, 19.888], [7.269, 4.81, 21.582], [2.474, 1.087, 19.546], [4.426, 10.045, 23.601], [9.121, 4.784, 17.95], [9.672, 10.053, 23.594], [8.522, 1.303, 23.165], [7.266, 1.304, 21.579], [2.448, 0.799, 14.668], [6.158, 6.566, 19.996], [9.994, 1.306, 21.781], [4.739, 1.296, 21.779], [3.556, 9.952, 19.709], [6.178, 8.102, 17.924], [4.744, 4.799, 21.788], [3.275, 8.295, 23.176], [5.561, 1.293, 18.371], [4.886, 6.562, 18.439], [8.522, 4.803, 23.168], [10.13, 10.016, 18.235], [5.857, 10.049, 22.068], [0.933, 9.969, 19.923], [6.093, 3.206, 19.875], [0.865, 6.498, 19.89], [2.019, 1.308, 21.591], [4.743, 8.297, 21.785], [1.858, 4.424, 14.401], [7.232, 6.554, 23.547], [1.28, 5.221, 17.663], [0.613, 6.554, 22.076], [5.861, 6.549, 22.073], [3.278, 4.796, 23.181], [10.013, 2.98, 18.282], [2.464, 8.579, 13.94], [3.663, 8.13, 17.984], [3.641, 5.961, 15.657], [6.62, 10.398, 16.55], [5.099, 0.99, 14.387], [8.515, 6.998, 14.824], [6.556, 1.33, 15.442], [4.405, 9.26, 15.821], [6.216, 4.966, 17.974], [6.966, 7.208, 13.531], [1.712, 1.259, 16.365], [8.937, 8.344, 17.883], [3.101, 0.552, 17.481], [9.217, 0.337, 12.198], [3.406, 2.951, 16.424], [8.664, 10.112, 19.68], [10.109, 6.693, 15.967], [7.88, 1.508, 14.035], [3.689, 4.897, 17.948], [7.391, 8.258, 11.672], [1.104, 7.895, 15.223], [0.881, 1.341, 18.31], [2.449, 4.517, 16.257], [5.154, 6.744, 14.626], [3.751, 9.936, 14.309]]}, "run_times": ["melt and quench of 2 cells with the learned potential PET-MAD, 64 runs (166 atoms): 2,967 to 5,848 s each on 4 vCPUs (AMD EPYC, Intel Xeon).", "r²SCAN relaxation, 120 runs (166 atoms): 178 to 1,209 s each on 16 vCPUs (AMD EPYC, Intel Xeon).", "HSE06 single point, 3 runs (166 atoms): 631 to 930 s each on 16 vCPUs (AMD EPYC, Intel Xeon)."]}